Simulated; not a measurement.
{"formula": "BaC2S2O6F6", "space_group": "C2/c", "property": "Bader charges", "method": {"name": "r²SCAN+rVV10, with Bader's analysis of the density", "program": "our DFT code", "known_error": "In our tests on over 100 crystals, our DFT code's and VASP's mean charges of an element differed by 0.01 e in the median, and by about 0.3 e at most, in perchlorates, where our DFT code's match a calculation with all the electrons."}, "notes": ["A Bader charge is not an oxidation state: in a salt it's usually smaller, and in an alloy it also counts how the atoms share the space.", "Our own script averages the atoms' charges, and gives any maximum of the density on a bond between two like atoms of a non-metal or metalloid to those atoms.", "The remaining notes are on the crystal's structure and ground state.", "The gap in r²SCAN+rVV10 is typically 20 to 30% too narrow, by our tests."], "caution": "The crystal's structure or ground state is in some doubt; see the notes after the results.", "structure": {"cell": {"a": 21.574, "b": 4.755, "c": 9.532, "beta": 108.65}, "sites": [["Ba", "4e", 0, 0.0568, 0.25], ["C", "8f", 0.1706, 0.3321, 0.5618], ["S", "8f", 0.0896, 0.4883, 0.5377], ["O", "8f", 0.05, 0.2455, 0.5509], ["O", "8f", 0.0695, 0.4091, 0.885], ["O", "8f", 0.0992, 0.3003, 0.1509], ["F", "8f", 0.1622, 0.1147, 0.4681], ["F", "8f", 0.1976, 0.2405, 0.6994], ["F", "8f", 0.2098, 0.4807, 0.0301]], "relaxed_in": "r²SCAN+rVV10", "starting_structure": "a measured one from the Crystallography Open Database"}, "values": {"mean_charges_e": {"Ba": 1.75, "C": 1.88, "S": 3.45, "O": -1.41, "F": -0.66}, "mean_basin_volumes_Å3": {"Ba": 23.9, "C": 3.2, "S": 4.7, "O": 15.7, "F": 15.4}}, "ground_state": {"method": "r²SCAN+rVV10", "program": "our DFT code", "energy_above_hull_meV_per_atom": 118, "magnetic_order": "none"}, "notes_on_the_results": {"notes": ["The basins leave out 2% of the cell, where the density is under 0.001 electrons per bohr³.", "The remaining notes are on the crystal's structure and ground state.", "The crystal's relaxation moved far from the starting structure.", "Its volume ends 9% smaller than in the measured structure from which it began. The calculation leaves out thermal and zero-point expansion."]}, "run_times": {"this_property": ["Our DFT code, r²SCAN+rVV10 single point with Bader charges (34 atoms, 96 k-points): 25 s on 16 vCPUs (AMD EPYC)."]}}